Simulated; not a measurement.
{"formula": "PdS2O6F2", "space_group": "P-3", "property": "orbital make-up of the electronic states", "method": {"name": "r²SCAN+rVV10, with Löwdin's projections of the states", "program": "our DFT code", "known_error": "In our tests on 61 crystals, our DFT code and VASP agreed within 0.05 eV on a centre and 1 point on a share nine times in ten, but another choice of orbitals often changes a share by 10 to 60% of itself, and typically moves a centre by 0.1 eV, or by 0.3 for an early metal's d and 0.7 for a metal's p."}, "notes": ["Our DFT code projects the states on free atoms' orbitals, made orthogonal by Löwdin's method, and our own script averages over energy, so counts and shares are approximate.", "A shell's centre is the mean energy of the middle 80% of its filled states, over all its element's atoms, and its marks are the means around their 10% and 90% points. Its count includes its share of the bonds, so a formally empty shell has one too.", "What a shell has below the lowest energy that is counted, as in the 2s bands of N, O and F, is left out, so its count can be short.", "Energies are from the valence-band top, and states are counted down to −12 eV. A shell may have gaps between its marks, so its centre is a mean and needn't be a level. Weight in a distant band can pull a mark far out, and the centre too.", "The shares of the highest filled and the lowest empty state are means over any states that are degenerate with them. Those within 0.3 eV can differ, since a flatter band nearby can outweigh that state.", "The rest of the states lies in shells that aren't named, such as most elements' outer s, or in no orbital, as between the atoms. Most metals' empty p shells aren't projected on, so their neighbours' counts and shares take in part of that weight.", "The remaining notes are on the crystal's structure and ground state.", "Without a U, the gap in r²SCAN+rVV10 of a compound with moments on an open d shell can be several times too narrow.", "r²SCAN+rVV10 can choose the wrong magnetic order, or give one to a crystal that really has none."], "caution": "The crystal's structure or ground state is in some doubt; see the notes after the results.", "structure": {"cell": {"a": 4.985, "c": 6.909}, "sites": [["Pd", "1a", 0, 0, 0], ["S", "2d", "1/3", "2/3", 0.238], ["O", "6g", 0.0536, 0.3806, 0.189], ["F", "2d", "1/3", "2/3", 0.4635]], "relaxed_in": "r²SCAN+rVV10", "starting_structure": "a calculated one from the Alexandria database"}, "values": {"filled_shells": {"Pd 4d": {"electrons_per_atom": 8.4, "centre_eV": -1.9, "lower_mark_eV": -5.4, "upper_mark_eV": -0.5}, "S 3p": {"electrons_per_atom": 1.3, "centre_eV": -7.27, "lower_mark_eV": -9.3, "upper_mark_eV": -3.7}, "O 2p": {"electrons_per_atom": 4.8, "centre_eV": -4.0, "lower_mark_eV": -7.8, "upper_mark_eV": -1.5}, "F 2p": {"electrons_per_atom": 5.4, "centre_eV": -5.87, "lower_mark_eV": -9.7, "upper_mark_eV": -3.5}}, "shares_within_0.3_eV_of_the_valence_band_top_percent": {"O 2p": 53, "Pd 4d": 40, "F 2p": 2, "S 3p": 1, "the rest": 5}, "shares_within_0.3_eV_of_the_conduction_band_bottom_percent": {"Pd 4d": 72, "O 2p": 17, "S 3p": 2, "F 2p": 1, "the rest": 8}, "shares_of_the_highest_filled_state_percent": {"O 2p": 56, "Pd 4d": 38, "F 2p": 1, "S 3p": 1, "the rest": 4}, "shares_of_the_lowest_empty_state_percent": {"Pd 4d": 74, "O 2p": 15, "S 3p": 2, "F 2p": 1, "the rest": 8}, "other_spins_edge_below_the_valence_band_top_eV": 0.64, "other_spins_edge_above_the_conduction_band_bottom_eV": 3.09, "top_and_bottom_have_opposite_spins": true}, "ground_state": {"method": "r²SCAN+rVV10", "program": "our DFT code", "energy_above_hull_meV_per_atom": 0, "magnetic_order": "ferromagnetic", "kind_of_order_is_decided_in_this_method": false}, "notes_on_the_results": {"notes": ["The remaining notes are on the crystal's structure and ground state.", "The magnetic order is undecided, since the lowest states are too close to rank with confidence."]}, "run_times": {"this_property": ["Our DFT code, r²SCAN+rVV10 single point with density of states (11 atoms, 144 k-points, 1,352-point k-mesh for the density of states, spin-polarised): 27 s on 16 vCPUs (AMD EPYC)."]}}